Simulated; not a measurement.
{"formula": "Li2SrSnS4", "space_group": "I-42m", "property": "band gap", "method": {"name": "HSE06, without phonons or spin–orbit coupling, but for the values that name the coupling", "program": "dft", "known_error": "In our tests on 150 semiconductors to which it gave 1 to 4 eV, HSE06 missed the measured gap by 0.3 eV on average, and was up to about 1 eV too narrow in ionic ones."}, "notes": ["The change that spin–orbit coupling makes to the gap is from HSE06 made self-consistent with it.", "Coordinates of k are in the reciprocal axes of the conventional cell."], "values": {"band_gap_eV": 3.64, "gap_type": "indirect, but nearly direct", "valence_top_at": "zone-boundary point k = (0, 0, 1)", "conduction_bottom_at": "Γ", "least_direct_gap_eV": 3.66, "least_direct_gap_at": "zone-boundary point k = (0, 0, 1)", "band_gap_with_spin_orbit_eV": 3.64, "least_direct_gap_with_spin_orbit_eV": 3.66}, "measured": ["The measured optical gap is 3.1 eV, at an unstated temperature, from the absorption edge, taken here to be of the form with space group I-42m (Wu et al., Chemical Science, 2019).", "A measured optical gap includes the effect of vibrations, which usually narrow it, by as much as 1 eV in the widest gaps. The exciton's binding lowers it too, and only some calculations include that. It can lie above a calculated one where the gap is indirect or forbidden, or where it is read from a Tauc plot, which depends on the kind of transition that is assumed.", "Measured: band gap 3.1 eV (tetragonal)."], "structure": {"cell": {"a": 6.693, "c": 8.011}, "sites": [["Li", "4d", 0, 0.5, 0.25], ["Sr", "2a", 0, 0, 0], ["Sn", "2b", 0, 0, 0.5], ["S", "8i", 0.2074, 0.2074, 0.3289]], "relaxed_in": "r²SCAN", "starting_structure": "a measured one from the Crystallography Open Database"}, "ground_state": {"method": "r²SCAN", "program": "dft", "energy_above_hull_meV_per_atom": 0, "band_gap_eV": 2.98, "band_gap_with_spin_orbit_eV": 2.99, "magnetic_order": "none"}, "run_times": {"this_property": ["HSE06 single point with band energies, 2 runs (8 atoms): 10 s (3×3×3 k-mesh, bands at 1 k-point) and 19 s (75 k-points, bands at 7 k-points) on 16 vCPUs (AMD EPYC).", "HSE06+SOC single point with band energies (8 atoms, 3×3×3 k-mesh, bands at 1 k-point): 59 s on 16 vCPUs (AMD EPYC).", "Together these used 23 vCPU-minutes."]}}